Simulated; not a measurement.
{"formula": "Na14Cd2O9", "space_group": "P-3", "property": "point defect", "of": {"defect": "In on Cd's site"}, "method": {"name": "r²SCAN supercell at one k-point, searched from several starting structures in PBEsol, corrected for its size, and set against HSE06's band edges", "program": "VASP 6.6.1, with our DFT code for the band edges and the permittivity, and pydefect 0.10.1 for the correction"}, "notes": ["Charges from +1 to −1 were calculated, in a supercell of 75 atoms whose images lie 11.5 Å apart. There, at one mean-value k-point, away from Γ, VASP relaxed eight defect structures with PBEsol, and then, with r²SCAN, the best at each charge that the defect held. A relaxation stops, often at its first step in the second functional, once it is predicted to gain under 4 meV more in the first or 8 meV in the second, and that gain is counted. One that runs out of steps may have up to 50 meV left. The size correction (after Kumagai and Oba) uses a static permittivity of 6.6 to 7.7 by axis.", "The remaining notes are on the crystal's structure and ground state.", "The gap of an oxide of Zn, Cd, In or tetravalent Sn in r²SCAN is often half the real one."], "caution": "Some of these results are doubtful; see the notes after them.", "values": {"host_band_gap_eV": 2.89, "stable_charges": [1, 0], "transition_levels": [{"charges": "+1/0", "above_valence_band_eV": 2.79, "below_conduction_band_eV": 0.09, "kind": "shallow donor"}], "formation_energy_with_fermi_level_at_valence_band_top_eV": {"+1": -1.97, "0": 0.82}, "formation_energy_with_fermi_level_in_mid_gap_eV": -0.53, "growth_for_these_energies": {"favours_the_defect": "most", "chemical_potentials_from_elements_at_0_K_eV": {"In": -1.22, "Cd": -0.01}, "in_equilibrium_with": ["solid Na₂O from the Materials Project", "solid Na₆CdO₄ from Alexandria", "solid Na₂Cd₁₁ from the Materials Project", "solid Na₅InO₄ from the Materials Project"]}}, "structure": {"cell": {"a": 6.728, "c": 9.374}, "sites": [["Na", "2c", 0, 0, 0.2539], ["Na", "6g", 0.0411, 0.3583, 0.0922], ["Na", "6g", 0.0609, 0.6867, 0.4094], ["Cd", "2d", "1/3", "2/3", 0.7403], ["O", "1a", 0, 0, 0], ["O", "2d", "1/3", "2/3", 0.9753], ["O", "6g", 0.0388, 0.6947, 0.6598]], "relaxed_in": "r²SCAN", "starting_structure": "a calculated one from the Materials Project"}, "ground_state": {"method": "r²SCAN", "program": "our DFT code", "energy_above_hull_meV_per_atom": 2, "magnetic_order": "none"}, "notes_on_the_results": {"notes": ["Aligned by the mean electrostatic potential, HSE06's valence-band top lies 0.69 eV below r²SCAN's, and its conduction-band bottom 0.19 eV above r²SCAN's, whose gap is 2.00 eV with the supercell's settings. Unless it is said below, a deep level stays put while those edges move, so its depth changes by that edge's shift.", "The level (+1/0) is shallow: no deeper state of its electron was found by a search that began in PBEsol, and a hydrogen-like model with a calculated band mass of 0.36 free-electron masses binds it by roughly 0.091 eV.", "At a charge of +1, it has 4 O at 2.09 Å, where Cd had 4 O at 2.21 Å.", "These energies put the crystal 2 meV per atom above its competing phases of other formulas, which is within the functional's error, so it is taken as level with them, which narrows the chemical potentials' range or fixes them.", "At a charge of −1 the extra electrons spread widely from each of the search's usual starting structures that settled in PBEsol, whose conduction band lies too low. So three distorted starting structures were relaxed again at a k-point where that band lies 0.67 eV higher. None gave a settled structure with those electrons localised in the gap. A DX centre isn't ruled out.", "O₂ is taken as no richer than at 1000 K and 1 bar, and all else is at 0 K. With the Fermi level less than 1.97 eV above the valence-band top its energy is below zero, so it would form until it had pushed the Fermi level back.", "Only the nearest neighbours are listed, so longer bonds may be left out. HSE06 often makes so wide a gap too narrow, by a few tenths of an eV or, in the widest, by over 2 eV, so levels may lie further from one edge or both than is given, and one just inside the true gap may be missed. The edges' error also passes into the formation energies of charged states, and of those with a shallow or localised carrier."], "on_the_method": {"known_error": "Twenty donors' levels were 0.15 eV from measured ones on average, but the seven deeper than 0.1 eV were 0.4 off and the worst 1.4; formation energies were 0.5 eV off for Schottky and Frenkel pairs, nearly all in halides, and a like calculation of neutral oxygen vacancies was 0.8 eV off."}}, "run_times": {"this_property": ["Our DFT code, r²SCAN single point (25 atoms, 24 k-points): 13 s on 4 vCPUs (AMD EPYC).", "Our DFT code, HSE06 single point (25 atoms, 24 k-points): 55 s on 16 vCPUs (AMD EPYC).", "Our DFT code, r²SCAN single point with band energies (25 atoms, 48 k-points, bands at 4 k-points): 16 s on 4 vCPUs (AMD EPYC).", "Our DFT code, r²SCAN DFPT Γ-point phonons, permittivity and Born charges with their ground state (25 atoms, 48 k-points, further k-points of its own for the field's response): 73 s on 16 vCPUs (AMD EPYC).", "pydefect, finite-size charge corrections, 7 runs: 2 to 3 s each on 4 vCPUs (AMD EPYC), summing to 18 s.", "Its runs, timed or not, include those on the perfect crystal, and any on an element, but not those behind its hull of competing phases."]}}